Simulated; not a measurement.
{"formula": "Ta2CrMn3", "space_group": "R-3m", "property": "magnetic ground state among collinear orders", "method": {"name": "r²SCAN", "program": "dft", "known_error": "On metals of V to Ni other than oxides and halides in our tests, it told rightly whether a magnet has a net moment or is an antiferromagnet in 82 of 96, made strong magnets' net moments 14% too large on average, and gave moments to 13 of 22 that have no magnetic order. Its competing phases and elements may have used any of our builds. Put on one zero, their energies agreed within 0.13 meV per atom in nine of ten, but about one magnetic run in fifty ended in another state."}, "notes": ["The moments are spins alone, and a site's is that within a sphere whose radius is about 0.4 of its atom's shortest bond.", "The values with spin–orbit coupling rest on a further run, with no atom moved and the spins started along c. All the others leave it out.", "The polarisation is averaged over about 0.1 eV.", "Moments that are too large can reverse the polarisation's sign, as they do in iron.", "r²SCAN puts the magnetic metals Cr, Fe and Co too low in energy beside many of their compounds, so one that has been made can seem unstable, most of all where that element is among its competing phases.", "In our tests r²SCAN made most magnetic metals' net moments too large, a few by over half. A weak moment can be several times too large, and even a large one may not be real."], "caution": "Some of these results are doubtful; see the notes after them.", "structure": {"cell": {"a": 4.969, "c": 11.663}, "sites": [["Ta", "6c", 0, 0, 0.3743], ["Cr", "3a", 0, 0, 0], ["Mn", "9d", 0.5, 0, 0.5]], "relaxed_in": "r²SCAN", "starting_structure": "a calculated one from the Alexandria database"}, "values": {"magnetic_order": "ferrimagnetic", "kind_of_order_is_decided_in_this_method": true, "net_moment_μB_per_formula_unit": 4.53, "magnetisation_T": 0.64, "site_moments_μB": {"Ta": -0.24, "Cr": -1.53, "Mn": 2.28}, "spin_polarisation_at_fermi_level_percent": 43, "with_spin_orbit": {"sizes_of_spin_moments_μB": {"Ta": 0.24, "Cr": 1.54, "Mn": 2.27}, "net_spin_moment_μB_per_formula_unit": 4.51}, "without_it_on_the_same_k_points": {"sizes_of_spin_moments_μB": {"Ta": 0.25, "Cr": 1.54, "Mn": 2.27}, "net_spin_moment_μB_per_formula_unit": 4.49}, "list_of_orders": [{"order": "the ground state's order (spins opposed in all of the Cr–Mn pairs at 2.42 Å, none of the Mn–Mn pairs at 2.48 Å and none at 4.14 Å)", "energy_meV_per_magnetic_atom": 0}, {"order": "spins opposed in none of the Mn–Mn pairs at 2.48 Å and all at 4.14 Å (no moment on Cr)", "energy_meV_per_magnetic_atom": 26}, {"order": "spins opposed in 5/6 of the Cr–Mn pairs at 2.42 Å, 1/3 of the Mn–Mn pairs at 2.48 Å and 1/3 at 4.14 Å", "energy_meV_per_magnetic_atom": 71}]}, "ground_state": {"method": "r²SCAN", "program": "dft", "energy_above_hull_meV_per_atom": 29}, "notes_on_the_results": {"notes": ["By their coarse meshes of k-points, the list's energies can be several meV off.", "Spins are opposed in all of the Cr–Mn pairs at 2.42 Å and in none of the Mn–Mn pairs at 2.48 Å.", "This is the lowest state found from 15 collinear starts. The list's distances and energies, per Cr or Mn atom, are from rougher runs with fewer k-points, on the structure relaxed from parallel spins. Some spins of a parallel start turned over by themselves, so there is no relaxed parallel state to compare with. The list leaves out further states, from +81 up."]}}